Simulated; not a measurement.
{"formula": "BaTiO3", "space_group": "P4mm", "property": "a dopant's or impurity's charge states, levels and formation energy", "of": {"defect": "V on Ti's site"}, "series": ["Guests on Ti's site in BaTiO3 (P4mm)", "V on Ti's site in different crystals"], "results": {"r²SCAN": {"method": {"name": "r²SCAN supercell at one k-point, searched from several starting structures in PBEsol, corrected for its size, and set against HSE06's band edges, with the energies of the states that are stable or nearly so from a larger supercell of 130 atoms", "program": "VASP 6.6.1 for the supercells and the alignment of the band edges, and our DFT code for the host's permittivities, gap in HSE06 and competing phases, with our own scripts for the search, the relaxations and the size correction", "known_error": "As it's run here, against 45 measured levels of 3d metals on a site (19 in Si or Ge), this method was 0.21 eV off on average, or 17% of the gap (101% at worst), and mostly too high, where guessing mid-gap is 24% off. Any that it didn't find in the gap (8) count as at its edge. That missed our pass mark, since it often mistook the change from one guest to another. As it's run here, 30 levels of 3d metals were 0.19 eV from measured ones on average, or 22% of their mean depth, and mostly too high. Any that it didn't find in the gap (1) count as at its edge. The tests of the method as it's run here weren't blind: the calculation, and our rules for which values count, were refined after results on those cases had been seen, though nothing was fitted to them. With earlier builds and no larger supercell, a blind test passed our mark on 28 levels of Ti to Cu, nearly all in tetrahedral semiconductors, whose depths were 0.18 eV from measured ones on average (21% of the mean depth), though both in gaps of over 3.5 eV were 0.8 eV too high. Formation energies were checked only for 8 interstitial 3d metals in Si, and were 0.43 eV (16%) from measured ones on average, and mostly too low.", "formation_energies": "They are VASP's, all lowered by 0.11 eV, which is our DFT code's difference from it on single points at a charge of +1, each with its own elements. That is because VASP's PAW files here are lighter. At a charge of −2 the shifted energy still lies about 0.22 eV below our DFT code's."}, "values": {"host_band_gap_in_HSE06_eV": 3.31, "stable_charges": [1, 0, -1, -2], "transition_levels": [{"charges": "+1/0", "above_valence_band_eV": 2.3, "below_conduction_band_eV": 1.0}, {"charges": "0/-1", "above_valence_band_eV": 2.57, "below_conduction_band_eV": 0.74}, {"charges": "-1/-2", "above_valence_band_eV": 2.84, "below_conduction_band_eV": 0.47}], "formation_energy_with_fermi_level_at_valence_band_top_eV": {"+1": -1.97, "0": 0.33, "-1": 2.9, "-2": 5.74}, "formation_energy_with_fermi_level_in_mid_gap_eV": -0.31, "growth_for_these_energies": {"favours_the_defect": "most", "chemical_potentials_from_elements_at_0_K_eV": {"V": -0.26, "Ti": -2.13}, "in_equilibrium_with": ["solid BaV₁₀O₁₅ from the Materials Project", "solid Ba₈V₇O₂₂ from the Materials Project", "solid Ba₃V₂O₈ from the Materials Project"]}, "unpaired_electrons": {"+1": 0, "0": 1, "-1": 2, "-2": 3}, "capture_of_a_carrier": {"charge_before": 0, "captures": "hole", "zero_phonon_line_eV": 2.3, "relaxation_energy_eV": 1.0, "mean_phonon_energy_meV": 70, "huang_rhys_factor": 14.2, "classical_barrier_to_nonradiative_capture_eV": 0.42, "emission_peak_if_radiative_eV": 1.3, "emission_width_at_300_K_eV": 0.67}}, "bader_charges": {"method": "Bader's partition of r²SCAN's density in our DFT code, on VASP's structures and spins, in units of e. They are usually much smaller than formal charges.", "by_the_cell's_charge": {"+1": {"guest": 2.32, "atom_that_it_replaces": 2.3, "nearest_neighbours": [{"element": "O", "count": 5, "mean_charge": -1.21, "in_the_perfect_crystal": -1.3}]}, "0": {"guest": 2.16, "atom_that_it_replaces": 2.3, "nearest_neighbours": [{"element": "O", "count": 5, "mean_charge": -1.26, "in_the_perfect_crystal": -1.3}]}, "−1": {"guest": 1.95, "atom_that_it_replaces": 2.3, "nearest_neighbours": [{"element": "O", "count": 6, "mean_charge": -1.3, "in_the_perfect_crystal": -1.29}]}, "−2": {"guest": 1.76, "atom_that_it_replaces": 2.3, "nearest_neighbours": [{"element": "O", "count": 6, "mean_charge": -1.31, "in_the_perfect_crystal": -1.29}]}}}, "second_code": {"method": "Our DFT code repeated the stable states in r²SCAN as single points on VASP's structures and spins, with its own PAW files and its own energies of the elements. It then searched each for a lower electronic state, with the spin free and the atoms held. The structures, the band edges, any change in a larger supercell and any hydrogen-like estimate are taken from the first calculation, so those aren't checked.", "levels_above_valence_band": {"(+1/0)": {"VASP_eV": 2.3, "dft_eV": 2.37, "difference_as_percent_of_the_gap": 1.9}, "(0/−1)": {"VASP_eV": 2.57, "dft_eV": 2.65, "difference_as_percent_of_the_gap": 2.4}, "(−1/−2)": {"VASP_eV": 2.84, "dft_eV": 2.92, "difference_as_percent_of_the_gap": 2.4}}, "formation_energy_from_the_elements_in_mid_gap": {"VASP_eV": 1.67, "dft_eV": 1.55, "difference_as_percent": -6.7}, "search_by_charge": {"+1": "It found no state more than 0.05 eV lower.", "0": "It found no state more than 0.05 eV lower.", "−1": "It found no state more than 0.05 eV lower.", "−2": "It found no state more than 0.05 eV lower."}}, "g0w0": {"method": "Our DFT code ran G₀W₀ from r²SCAN, without spin–orbit coupling, on the host's own cell, with a k-mesh of 4×4×4, and on the defect's closed shells, with the supercell's 60 sites and one k-point. A closed shell's quasiparticle gives the level with the atoms held, and our own code corrects that for the cell's size, taking its charge as a point. VASP's energy of the relaxation that follows is added where an electron leaves, and subtracted where one arrives. A level that takes several electrons at once is the mean of its steps. These levels weren't converged in the cell's size or checked against measurements, and a d or f level can depend strongly on the functional from which G₀W₀ starts.", "host's_gap_eV": 3.32, "levels": {"(+1/0)": {"r²SCAN's_level_as_percent_of_HSE06's_gap": 70, "G₀W₀'s_level_above_its_valence_band_eV": 2.21, "as_percent_of_its_gap": 67, "steps": [{"from_charge": 1, "to_charge": 0, "G₀W₀'s_level_with_the_atoms_held_eV": 3.14, "r²SCAN's_relaxation_energy_eV": 0.85, "change_in_a_larger_supercell_eV": -0.07}]}}}}, "HSE06": {"method": {"name": "HSE06 supercell at one k-point, with the atoms relaxed from where r²SCAN left them after a search in PBEsol, and also from where the other hybrid did, and corrected for its size, with r²SCAN's changes of energy in a larger supercell of 130 atoms", "program": "Our DFT code, after the semilocal runs in VASP 6.6.1, with our own scripts for the search, the relaxations and the size correction", "known_error": "As it's run here, against 45 measured levels of 3d metals on a site (19 in Si or Ge), this method was 0.18 eV off on average, or 16% of the gap (101% at worst), where guessing mid-gap is 24% off. Any that it didn't find in the gap (7) count as at its edge. That missed our pass mark, since it often mistook the change from one guest to another. As it's run here, 30 levels of 3d metals were 0.18 eV from measured ones on average, or 21% of their mean depth. Any that it didn't find in the gap (5) count as at its edge. The tests of the method as it's run here weren't blind: the calculation, and our rules for which values count, were refined after results on those cases had been seen, though nothing was fitted to them."}, "values": {"host_band_gap_eV": 3.35, "stable_charges": [1, 0, -1, -2], "further_charges_may_be_stable": true, "transition_levels": [{"charges": "+1/0", "above_valence_band_eV": 1.98, "below_conduction_band_eV": 1.37}, {"charges": "0/-1", "above_valence_band_eV": 2.36, "below_conduction_band_eV": 0.98}, {"charges": "-1/-2", "above_valence_band_eV": 2.97, "below_conduction_band_eV": 0.38}], "capture_of_a_carrier": {"charge_before": 0, "captures": "hole", "zero_phonon_line_eV": 1.98, "relaxation_energy_eV": 1.35, "mean_phonon_energy_meV": 64, "huang_rhys_factor": 21.0, "classical_barrier_to_nonradiative_capture_eV": 0.08, "emission_peak_if_radiative_eV": null, "emission_width_at_300_K_eV": null}}}, "DD-RSH-CAM": {"method": {"name": "DD-RSH-CAM supercell at one k-point, with the atoms relaxed from where r²SCAN left them after a search in PBEsol, and corrected for its size, with r²SCAN's changes of energy in a larger supercell of 130 atoms", "program": "Our DFT code, after the semilocal runs in VASP 6.6.1, with our own scripts for the search, the relaxations and the size correction", "known_error": "As it's run here, against 42 measured levels of 3d metals on a site (19 in Si or Ge), this method was 0.23 eV off on average, or 19% of the gap (89% at worst), where guessing mid-gap is 24% off. Any that it didn't find in the gap (7) count as at its edge. That missed our pass mark, since it often mistook the change from one guest to another. It gave no value for 3 more. As it's run here, 27 levels of 3d metals were 0.44 eV from measured ones on average, or 51% of their mean depth. We count that as a miss. Any that it didn't find in the gap (7) count as at its edge. It gave no value for 3 more, which may be the harder ones. The tests of the method as it's run here weren't blind: the calculation, and our rules for which values count, were refined after results on those cases had been seen, though nothing was fitted to them."}, "values": {"host_band_gap_eV": 4.31, "stable_charges": [1, 0, -1, -3], "transition_levels": [{"charges": "+1/0", "above_valence_band_eV": 1.95, "below_conduction_band_eV": 2.37}, {"charges": "0/-1", "above_valence_band_eV": 2.36, "below_conduction_band_eV": 1.96}, {"charges": "-1/-3", "above_valence_band_eV": 3.2, "below_conduction_band_eV": 1.11}], "capture_of_a_carrier": {"charge_before": -1, "captures": "hole", "zero_phonon_line_eV": 2.36, "relaxation_energy_eV": 1.46, "mean_phonon_energy_meV": 75, "huang_rhys_factor": 19.5, "classical_barrier_to_nonradiative_capture_eV": 0.14, "emission_peak_if_radiative_eV": 0.89, "emission_width_at_300_K_eV": 0.82}}}}, "agreement": "The functionals r²SCAN, HSE06 and DD-RSH-CAM agree that this defect can turn positive (a donor level) or negative (an acceptor level), but not on its charges: in r²SCAN and HSE06 it is stable at a charge of +1, 0, −1 and −2; in DD-RSH-CAM at +1, 0, −1 and −3. A level counts here however deep it is, and needn't dope the crystal. In HSE06 a state at a disputed charge isn't counted, so that difference may not be real. Further charges may be stable in HSE06. Of the levels that can be compared, (+1/0) differs most: r²SCAN, HSE06 and DD-RSH-CAM put it 69%, 59% and 45% of the way up their gaps, and differ by 24% of the gap. These results aren't independent: the hybrids start from r²SCAN's structures and spins, or from each other's, and try no other charge, and r²SCAN takes HSE06's band edges. At a charge of −3 their spins differ, with a net moment of 0 μB in r²SCAN, 2 μB in HSE06 and 2 μB in DD-RSH-CAM.", "formation_energy_from_the_elements_in_mid_gap": {"about": "The guest comes from its element at 0 K, and any atom that it replaces returns to its own, so no compound limits their chemical potentials. The Fermi level is in the middle of HSE06's gap, and each method has its own lowest charge there. The elements have r²SCAN's structures and magnetic orders in each method, but for weak moments and moves worth under 0.05 eV, and any change that r²SCAN found in a larger supercell is added in each. Unless it's noted otherwise, the r²SCAN and rev-vdW-DF2 values are VASP's, shifted by our DFT code's difference from it on single points in r²SCAN. The HSE06 value comes from the same code and supercells as its levels, with no dispersion forces. The rev-vdW-DF2 value comes from single points in VASP on r²SCAN's structures and spins, at each charge within 0.5 eV of the lowest in r²SCAN. HSE06's and rev-vdW-DF2's formation energies haven't been checked against measurements. HSE06's value rests on elemental Ti and V, and a hybrid is poorly suited to a metal with partly filled d bands.", "r²SCAN": {"program": "VASP, shifted towards our DFT code", "charge": 1, "energy_eV": 1.55}, "HSE06": {"program": "our DFT code", "charge": 1, "energy_eV": 1.62, "by_charge_with_fermi_level_at_valence_band_top_eV": {"+1": -0.06, "0": 1.93, "−1": 4.29, "−2": 7.26}}, "rev-vdW-DF2": {"program": "VASP, shifted towards our DFT code", "charge": 1, "energy_eV": 1.52}, "agreement": {"on_the_sign": "they agree", "spread_eV": 0.1, "spread_as_percent_of_the_mean_size": 6}}, "explaining_quantities": {"about": "These are for the first supercell, and the charges that came out stable, except those whose energy is only an estimate. Each functional relaxes from the last one's structure, and stops once it's predicted to gain under 8 meV more (16 in r²SCAN, after its first step), so distances may be a few hundredths of an Å off its own minimum, or still the last one's. One k-point can split bonds that should be equal, by as much as 6% for a soft centre in a narrow gap, and so a splitting of that size doesn't show a real distortion. A guest's move off its site may be false too. Orbitals are Kohn–Sham ones at the supercell's one k-point, which misses the band edges, and count from that functional's own valence-band top with no correction for the cell's charge, so they aren't transition levels. The nearest atoms needn't all be bonded.", "host_band_edges_on_r²SCAN's_structure_with_the_mean_potentials_aligned": {"r²SCAN": {"valence_band_top_eV": 0.0, "conduction_band_bottom_eV": 2.18}, "HSE06": {"valence_band_top_eV": -0.72, "conduction_band_bottom_eV": 2.58}}, "r²SCAN": {"moments_and_shares": "within VASP's atomic spheres", "nearest_atoms_of_the_replaced_atom_Å": {"O": [1.85, 1.99, 1.99, 1.99, 2.0, 2.27]}, "by_charge": {"+1": {"nearest_atoms_Å": {"O": [1.74, 1.84, 1.87, 1.92, 1.93, 2.38]}, "guest_off_its_site_Å": 0.06, "largest_move_of_a_host_atom_Å": 0.14, "the_cell's_moment_μB": 0, "highest_filled_orbital": {"eV": -0.17, "percent_on_the_guest": 0}, "lowest_empty_orbital": {"eV": 2.15, "percent_on_the_guest": 66}}, "0": {"nearest_atoms_Å": {"O": [1.74, 1.97, 1.98, 2.02, 2.02, 2.25]}, "guest_off_its_site_Å": 0.01, "largest_move_of_a_host_atom_Å": 0.1, "the_cell's_moment_μB": 1, "moment_on_the_guest_μB": 0.92, "highest_filled_orbital": {"eV": 1.22, "percent_on_the_guest": 72}, "lowest_empty_orbital": {"eV": 2.13, "percent_on_the_guest": 73}}, "-1": {"nearest_atoms_Å": {"O": [1.94, 2.01, 2.02, 2.08, 2.08, 2.19]}, "guest_off_its_site_Å": 0.06, "largest_move_of_a_host_atom_Å": 0.1, "the_cell's_moment_μB": 2, "moment_on_the_guest_μB": 1.68, "highest_filled_orbital": {"eV": 1.61, "percent_on_the_guest": 76}, "lowest_empty_orbital": {"eV": 2.42, "percent_on_the_guest": 61}}, "-2": {"nearest_atoms_Å": {"O": [2.05, 2.06, 2.06, 2.06, 2.13, 2.14]}, "guest_off_its_site_Å": 0.12, "largest_move_of_a_host_atom_Å": 0.17, "the_cell's_moment_μB": 3, "moment_on_the_guest_μB": 2.14, "highest_filled_orbital": {"eV": 2.06, "percent_on_the_guest": 64}, "lowest_empty_orbital": {"eV": 2.65, "percent_on_the_guest": 1}}}}, "HSE06": {"moments_and_shares": "Hirshfeld's and Voronoi's, in our DFT code", "nearest_atoms_of_the_replaced_atom_Å": {"O": [1.8, 1.98, 1.99, 2.0, 2.0]}, "by_charge": {"+1": {"nearest_atoms_Å": {"O": [1.69, 1.73, 1.73, 2.06, 2.1]}, "guest_off_its_site_Å": 0.1, "largest_move_of_a_host_atom_Å": 0.22, "the_cell's_moment_μB": 0, "highest_filled_orbital": {"eV": -0.3, "percent_on_the_guest": 0}, "lowest_empty_orbital": {"eV": 3.43, "percent_on_the_guest": 64}}, "0": {"nearest_atoms_Å": {"O": [1.69, 1.97, 1.99, 2.02, 2.03]}, "guest_off_its_site_Å": 0.01, "largest_move_of_a_host_atom_Å": 0.11, "the_cell's_moment_μB": 1, "moment_on_the_guest_μB": 0.92, "highest_filled_orbital": {"eV": 0.53, "percent_on_the_guest": 55}, "lowest_empty_orbital": {"eV": 3.66, "percent_on_the_guest": 58}}, "-1": {"nearest_atoms_Å": {"O": [1.91, 2.02, 2.04, 2.1, 2.1, 2.23]}, "guest_off_its_site_Å": 0.05, "largest_move_of_a_host_atom_Å": 0.11, "the_cell's_moment_μB": 2, "moment_on_the_guest_μB": 1.75, "highest_filled_orbital": {"eV": 1.11, "percent_on_the_guest": 65}, "lowest_empty_orbital": {"eV": 3.81, "percent_on_the_guest": 1}}, "-2": {"nearest_atoms_Å": {"O": [2.1, 2.1, 2.1, 2.1, 2.16, 2.18]}, "guest_off_its_site_Å": 0.12, "largest_move_of_a_host_atom_Å": 0.24, "the_cell's_moment_μB": 3, "moment_on_the_guest_μB": 2.43, "highest_filled_orbital": {"eV": 2.18, "percent_on_the_guest": 70}, "lowest_empty_orbital": {"eV": 3.84, "percent_on_the_guest": 0}}, "-3": {"is_settled": false, "nearest_atoms_Å": {"O": [1.99, 2.0, 2.0, 2.01, 2.1, 2.17]}, "guest_off_its_site_Å": 0.11, "largest_move_of_a_host_atom_Å": 0.2, "the_cell's_moment_μB": 2, "moment_on_the_guest_μB": 1.75, "highest_filled_orbital": {"eV": 2.05, "percent_on_the_guest": 1}, "lowest_empty_orbital": {"eV": 3.43, "percent_on_the_guest": 30}}}}, "DD-RSH-CAM": {"moments_and_shares": "Hirshfeld's and Voronoi's, in our DFT code", "nearest_atoms_of_the_replaced_atom_Å": {"O": [1.78, 1.98, 1.99, 2.0, 2.01]}, "by_charge": {"+1": {"nearest_atoms_Å": {"O": [1.68, 1.71, 1.71, 2.07, 2.11]}, "guest_off_its_site_Å": 0.09, "largest_move_of_a_host_atom_Å": 0.24, "the_cell's_moment_μB": 0, "highest_filled_orbital": {"eV": -0.3, "percent_on_the_guest": 0}, "lowest_empty_orbital": {"eV": 4.42, "percent_on_the_guest": 64}}, "0": {"nearest_atoms_Å": {"O": [1.68, 1.97, 1.99, 2.03, 2.04]}, "guest_off_its_site_Å": 0.02, "largest_move_of_a_host_atom_Å": 0.12, "the_cell's_moment_μB": 1, "moment_on_the_guest_μB": 0.96, "highest_filled_orbital": {"eV": -0.19, "percent_on_the_guest": 27}, "lowest_empty_orbital": {"eV": 4.69, "percent_on_the_guest": 55}}, "-1": {"nearest_atoms_Å": {"O": [1.93, 2.06, 2.08, 2.08, 2.08, 2.22]}, "guest_off_its_site_Å": 0.05, "largest_move_of_a_host_atom_Å": 0.09, "the_cell's_moment_μB": 2, "moment_on_the_guest_μB": 1.8, "highest_filled_orbital": {"eV": 0.14, "percent_on_the_guest": 49}, "lowest_empty_orbital": {"eV": 4.8, "percent_on_the_guest": 1}}, "-3": {"nearest_atoms_Å": {"O": [2.01, 2.01, 2.03, 2.04, 2.08, 2.17]}, "guest_off_its_site_Å": 0.1, "largest_move_of_a_host_atom_Å": 0.22, "the_cell's_moment_μB": 2, "moment_on_the_guest_μB": 1.79, "highest_filled_orbital": {"eV": 1.43, "percent_on_the_guest": 0}, "lowest_empty_orbital": {"eV": 4.45, "percent_on_the_guest": 23}}}}}, "structure": {"host": {"relaxed_in": "r²SCAN", "relaxed_by": "our DFT code", "cell": {"a": 3.972, "c": 4.113}, "sites": [["Ba", "1a", 0, 0, 0], ["Ti", "1b", 0.5, 0.5, 0.4818], ["O", "1b", 0.5, 0.5, 0.0394], ["O", "2c", 0.5, 0, 0.5223]], "starting_structure": "a measured one from the Crystallography Open Database"}, "defect_in_r²SCAN": {"supercell_vectors_Å": [[-3.972, -7.944, -4.113], [3.972, -7.944, 4.113], [-7.944, 3.972, 4.113]], "the_16_nearest_atoms_from_the_guest_by_charge_Å": {"+1": [["O", 0.02, 0.01, -1.74], ["O", -1.83, 0.02, 0.2], ["O", 0.03, -1.86, 0.2], ["O", 0.02, 1.91, 0.2], ["O", 1.92, 0.01, 0.2], ["O", 0.01, 0.01, 2.38], ["Ba", -2.0, -1.98, -1.92], ["Ba", -1.99, 2.0, -1.92], ["Ba", 2.01, -1.98, -1.93], ["Ba", 2.0, 2.0, -1.92], ["Ba", 1.97, -1.97, 2.17], ["Ba", 1.96, 1.97, 2.18], ["Ba", -1.97, -1.96, 2.19], ["Ba", -1.96, 1.98, 2.19], ["Ti", -0.03, 4.0, 0.06], ["Ti", 4.01, 0.0, 0.06]], "0": [["O", 0.02, 0.02, -1.74], ["O", -1.96, 0.01, 0.16], ["O", 0.01, -1.97, 0.16], ["O", 0.02, 2.01, 0.16], ["O", 2.01, 0.01, 0.16], ["O", 0.02, 0.01, 2.25], ["Ba", -1.98, -1.97, -1.97], ["Ba", -1.99, 1.98, -1.97], ["Ba", 1.99, -1.97, -1.98], ["Ba", 2.0, 1.99, -1.98], ["Ba", -1.97, -1.97, 2.12], ["Ba", 1.98, -1.97, 2.13], ["Ba", -1.98, 1.99, 2.13], ["Ba", 1.99, 1.99, 2.13], ["Ti", -0.02, 3.95, 0.01], ["Ti", 3.96, 0.0, 0.0]], "-1": [["O", 0.01, 0.0, -1.94], ["O", -2.01, 0.0, 0.1], ["O", 2.02, 0.0, 0.1], ["O", 0.0, -2.08, 0.08], ["O", 0.0, 2.08, 0.08], ["O", 0.0, 0.0, 2.19], ["Ba", 1.97, -1.98, -2.03], ["Ba", -1.97, 1.98, -2.03], ["Ba", -1.97, -1.98, -2.03], ["Ba", 1.97, 1.98, -2.03], ["Ba", -1.99, 1.99, 2.07], ["Ba", -1.99, -2.0, 2.07], ["Ba", 1.99, 2.0, 2.08], ["Ba", 1.99, -2.0, 2.07], ["Ti", 0.01, 3.95, -0.05], ["Ti", 3.95, -0.01, -0.05]], "-2": [["O", 0.0, -2.05, 0.02], ["O", -2.05, 0.01, 0.02], ["O", 2.06, 0.0, 0.01], ["O", 0.0, 2.06, 0.02], ["O", 0.0, 0.0, -2.13], ["O", 0.0, 0.0, 2.14], ["Ba", -1.98, 2.0, 2.03], ["Ba", 1.99, -1.99, 2.02], ["Ba", 1.99, 2.0, 2.03], ["Ba", 1.97, -1.97, -2.08], ["Ba", -1.97, 1.97, -2.08], ["Ba", 1.97, 1.98, -2.08], ["Ba", -1.98, -1.97, -2.08], ["Ba", -2.0, -2.0, 2.03], ["Ti", -3.93, 0.0, -0.09], ["Ti", 3.93, 0.0, -0.1]]}}}, "notes": {"on all the methods": ["By its imaginary polar vibration the perfect crystal would distort at 0 K, and these numbers are for the undistorted form.", "Charges from +1 to −3 were calculated, in a supercell of 60 atoms whose images lie 9.8 Å apart. There, at one mean-value k-point, away from Γ, VASP relaxed 51 defect structures with PBEsol, and then, with r²SCAN, the best at each charge that the defect held. A relaxation stops, often at its first step in the second functional, once it is predicted to gain under 4 meV more in the first or 8 meV in the second (16 after its first step), and that gain is counted. One that runs out of steps may have up to 50 meV left. The size correction (after Kumagai and Oba) uses a static permittivity taken as 21 to over 200 by axis. In our DFT code's perturbation theory with r²SCAN a polar vibration is imaginary, at 130i cm⁻¹, so the crystal has no static permittivity of its own, and that vibration is taken as real and very soft. Of the structures in PBEsol, 24 began from random distortions, at charges of +1, 0, −1 and −2. Where PBEsol left other forms near the best there, the lowest few were relaxed in r²SCAN too. That stage found no clearly lower state that is counted. Since the first supercell's size can decide between close structures, one more of them, at a charge of +1, was relaxed in r²SCAN in a larger one too. No clearly lower state came of that.", "Only the nearest neighbours are listed, so longer bonds may be left out.", "Every value leaves out spin–orbit coupling, which in r²SCAN hardly changes the host's gap.", "The host was relaxed with its symmetry kept. On a coarser k-mesh that both codes took, VASP's gap with the supercell's PAW files differs from our DFT code's in HSE06 by −0.095 eV (−2.9%), and in DD-RSH-CAM by −0.104 eV (−2.4%). The conduction-band bottom is set by our DFT code's gap, so depths below it from VASP's cells would change by as much against VASP's own.", "DD-RSH-CAM's share of exact exchange comes from the electronic permittivity in r²SCAN, and wasn't made self-consistent. Fitted to the screening in the random-phase approximation on r²SCAN's bands, its inverse range is 1.45 Å⁻¹.", "The search can still miss a lower structure. In 91 settled defects of a random sample, twelve further random starting structures at each charge that they held lowered the least energy at some Fermi level by over 0.1 eV in 11, in r²SCAN's first supercell. The median of those falls was 0.4 eV (17% of the gap), and the largest 1.9 eV. Counting unstable charges too, 27 of 424 states fell by over 0.1 eV. This record's values include no such further random structures.", "To scale any error here, 0.1 eV is 3% of this crystal's gap in HSE06. The tests and other runs of ours that the methods' notes cite mostly used earlier builds of the programs."], "on r²SCAN": ["Aligned by the mean electrostatic potential, HSE06's valence-band top lies 0.73 eV below r²SCAN's, and its conduction-band bottom 0.40 eV above r²SCAN's, whose gap is 2.18 eV with the supercell's settings. Unless it is said below, a deep level stays put while those edges move, so its depth changes by that edge's shift.", "With r²SCAN, VASP also relaxed the states that are stable or nearly so in a larger supercell, of 130 atoms whose images lie 12.6 Å apart, and corrected them likewise. That changed their energies by +0.06 eV at +1, −0.01 eV at 0, −0.02 eV at −1 and +0.03 eV at −2. The results include those changes, while the structures and the relaxation that follows a capture are the first cell's. Any other charge takes the change of the nearest one that was repeated. Counting from the valence-band top, the first cell alone gave (+1/0) at 2.37 eV; (0/−1) at 2.58 eV; (−1/−2) at 2.78 eV.", "At a charge of +1, it has 5 O at 1.74 to 1.93 Å, where Ti had 5 O at 1.82 to 1.99 Å. At a charge of 0, with one unpaired electron and 84% of the atoms' spin on one V, it has 5 O at 1.74 to 2.02 Å, where Ti had 5 O at 1.82 to 1.99 Å. At a charge of −1, with two unpaired electrons and 85% of the atoms' spin on one V, it has 6 O at 1.94 to 2.19 Å, where Ti had 6 O at 1.82 to 2.29 Å. At a charge of −2, with three unpaired electrons and 71% of the atoms' spin on one V, it has 6 O at 2.05 to 2.14 Å, where Ti had 6 O at 1.82 to 2.29 Å.", "At a charge of 0 the defect can capture a hole from the valence-band top, which frees 2.30 eV. The atoms then move, by 1.7 amu^½ Å in mass-weighted distance, and give 1.00 eV to phonons, so the emission peaks at 1.30 eV. Of that relaxation, 0.41 eV is the correction for the cell's size, mostly for the ions' polarisation beyond it. The motion and its forces are only those within the cell. By the forces that set off that motion, the phonons' mean energy is 70 meV, and so the Huang–Rhys factor is 14. That makes the band 0.63 eV wide at half its height in the cold, and 0.67 eV at 300 K. The two states' parabolas cross 0.42 eV up, which is the classical barrier to capture without light. Any error in HSE06's gap passes into these energies. Stiff modes rule the phonons' mean energy, so the Huang–Rhys factor is a lower bound. This isn't the light of a transition within V's own d or f shells, which wasn't calculated. The hole is taken from its band's edge, though by this method it first traps itself in this crystal, by perhaps 0.20 eV, which would lower the zero-phonon line by as much. In our tests of an earlier version of this method in GaN, emission peaks were 0.15 to 0.9 eV too low, or 4 to 26% of its gap.", "Where V has a partly filled d or f shell, its levels are less sure, since r²SCAN misplaces such a shell.", "No formation energy is given at a charge of −3, where the spin that lay lowest in PBEsol had some of its charge in a band, so that the one that was kept may be an excited state.", "O₂ is taken as no richer than at 1000 K and 1 bar, and all else is at 0 K. With the Fermi level less than 1.97 eV above the valence-band top, or less than 0.44 eV below the conduction-band bottom, its energy is below zero, so it would form until it had pushed the Fermi level back.", "In such a compound of Ti, HSE06's gap may be too wide as well as too narrow, and the levels' depths err with it. The edges' error also passes into the formation energies of charged states, and of those with a shallow or localised carrier.", "The chemical potentials rest on energies at 0 K in r²SCAN, by our DFT code, of the elements, the host and any competing phases, each relaxed within its symmetry and searched for lower magnetic states in small cells. Those phases were picked from lists of known and predicted crystals by earlier calculations and learned potentials' estimates, so one may have been missed. Unmeasured cells that seem to be only the host with a little of the guest weren't counted."], "on HSE06": ["Our DFT code then relaxed the perfect cell and seven of the defect's structures in HSE06, on the same lattice. The perfect cell's atoms moved by up to 0.03 Å, which gained 0.16 eV, and the defect's structures were given the same moves beforehand. The valence-band top and the gap of 3.35 eV are HSE06's by our DFT code for the crystal's own cell, whose atoms were relaxed likewise, but on a k-mesh and with its symmetry kept. That widened the gap by 0.04 eV.", "A charge of −3 isn't counted, since its last carriers may belong to the host, and stay near the defect only in so small a cell. But it may be a real state of the defect.", "At each structure's end our DFT code searched for a lower electronic state, with the net spin free. The atoms were held in that search, so it can miss a state that is lower only once they have moved. For the states that count it found none more than 0.03 eV lower.", "At a charge of −3 the defect was also relaxed from the structure and spin that it has in DD-RSH-CAM, which gave the state that counts, whose gain on relaxing is from there.", "With r²SCAN, VASP also relaxed the states that are stable or nearly so in a larger supercell, of 130 atoms whose images lie 12.6 Å apart, and corrected them likewise. That changed their energies by +0.06 eV at +1, −0.01 eV at 0, −0.02 eV at −1 and +0.03 eV at −2. HSE06 wasn't run in that cell, and its energies at those charges are given the same changes. Any other charge takes the change of the nearest one that was repeated.", "As the Fermi level rises through the gap, the defect's charge seems to go from +1 to 0, then −1, then −2, then −3. (+1/0) lies 1.98 eV above the valence-band top and 1.37 eV below the conduction-band bottom. (0/−1) lies 2.36 eV above the valence-band top and 0.98 eV below the conduction-band bottom. (−1/−2) lies 2.97 eV above the valence-band top and 0.38 eV below the conduction-band bottom. (−2/−3) isn't settled, and came out 3.04 eV above the valence-band top and 0.31 eV below the conduction-band bottom.", "Counting from the valence-band top, the study from r²SCAN's energies, in HSE06's gap of 3.31 eV on r²SCAN's structure, has (+1/0) at 2.30 eV; (0/−1) at 2.57 eV; (−1/−2) at 2.84 eV.", "At a charge of +1, it has 5 O at 1.69 to 2.10 Å, where Ti had 5 O at 1.77 to 2.00 Å. At a charge of 0, with one unpaired electron and 83% of the atoms' spin on one V, it has 5 O at 1.69 to 2.03 Å, where Ti had 5 O at 1.77 to 2.00 Å. At a charge of −1, with two unpaired electrons and 88% of the atoms' spin on one V, it has 6 O at 1.91 to 2.23 Å, where Ti had 6 O at 1.77 to 2.34 Å. At a charge of −2, with three unpaired electrons and 81% of the atoms' spin on one V, it has 6 O at 2.10 to 2.18 Å, where Ti had 6 O at 1.77 to 2.34 Å. At a charge of −3, with two unpaired electrons and 88% of the atoms' spin on one V and two Ti, it has 6 O at 1.99 to 2.17 Å, where Ti had 6 O at 1.77 to 2.34 Å.", "The defect's own relaxation in HSE06 gained 0.22 eV at +1, 0.03 eV at 0, 0.04 eV at −1, 0.20 eV at −2 and 0.04 eV at −3.", "At a charge of 0 the defect can capture a hole from the valence-band top, which frees 1.98 eV. The atoms then move, by 2.5 amu^½ Å in mass-weighted distance, and give 1.35 eV to phonons, so the emission peaks at 0.64 eV. Of that relaxation, 0.37 eV is the correction for the cell's size, mostly for the ions' polarisation beyond it. The motion and its forces are only those within the cell. By the forces that set off that motion, the phonons' mean energy is 64 meV, and so the Huang–Rhys factor is 21. That makes the band 0.69 eV wide at half its height in the cold, and 0.75 eV at 300 K. The two states' parabolas cross 0.08 eV up, which is the classical barrier to capture without light. Any error in HSE06's gap passes into these energies. Stiff modes rule the phonons' mean energy, so the Huang–Rhys factor is a lower bound. This isn't the light of a transition within V's own d or f shells, which wasn't calculated. By these energies so much of what the capture frees goes to phonons that it would hardly give light, so its peak and width are only for information. This hybrid's light, as it's calculated here, wasn't checked against measurement.", "Where V has a partly filled d or f shell, its levels are less sure, since its starting structures and spins come from semilocal functionals, and a hybrid too can misplace such a shell.", "In such a compound of Ti, HSE06's gap may be too wide as well as too narrow, and the levels' depths err with it."], "on DD-RSH-CAM": ["Our DFT code then relaxed the perfect cell and six of the defect's structures in DD-RSH-CAM, on the same lattice. The perfect cell's atoms moved by up to 0.04 Å, which gained 0.24 eV, and the defect's structures were given the same moves beforehand. The valence-band top and the gap of 4.31 eV are DD-RSH-CAM's by our DFT code for the crystal's own cell, whose atoms were relaxed likewise, but on a k-mesh and with its symmetry kept. That widened the gap by 0.05 eV. DD-RSH-CAM's share of exact exchange falls from 100% at short range to 18% at long range, which is the inverse of the crystal's electronic permittivity, and is half way between at 0.3 Å. Where a band edge is made of d levels whose shell isn't full, DD-RSH-CAM's gap can be far too wide: by 1 to 3 eV in the monoxides from MnO to NiO (Liu et al., 2020, J. Phys.: Condens. Matter 32, 015502). In our tests it is 0.7 eV too wide in TiO₂, whose shell is empty, and in LiCoO₂, whose cobalt has no moment, it is 6.5 eV where HSE06 gives 4.2.", "The study in r²SCAN doesn't give −3 as a stable charge. In the hybrid, our test of the orbitals doesn't show the last carriers there to be the band's own. They may still lie largely on the host's atoms, so that charge is less sure.", "At each structure's end our DFT code searched for a lower electronic state, with the net spin free. The atoms were held in that search, so it can miss a state that is lower only once they have moved. For the states that count it found none more than 0.03 eV lower.", "With r²SCAN, VASP also relaxed the states that are stable or nearly so in a larger supercell, of 130 atoms whose images lie 12.6 Å apart, and corrected them likewise. That changed their energies by +0.06 eV at +1, −0.01 eV at 0, −0.02 eV at −1 and +0.03 eV at −2. DD-RSH-CAM wasn't run in that cell, and its energies at those charges are given the same changes. Any other charge takes the change of the nearest one that was repeated.", "As the Fermi level rises through the gap, the defect's charge goes from +1 to 0, then −1, then −3. (+1/0) lies 1.95 eV above the valence-band top and 2.37 eV below the conduction-band bottom. (0/−1) lies 2.36 eV above the valence-band top and 1.96 eV below the conduction-band bottom. (−1/−3) lies 3.20 eV above the valence-band top and 1.11 eV below the conduction-band bottom. It takes more than one electron at once (negative U), and there the charge −2 lies 0.28 eV higher.", "Counting from the valence-band top, the study from r²SCAN's energies, in HSE06's gap of 3.3 eV, has (+1/0) at 2.30 eV; (0/−1) at 2.57 eV; (−1/−2) at 2.84 eV. That puts (+1/0) 1.00 eV, (0/−1) 0.74 eV and (−1/−2) 0.47 eV below HSE06's conduction-band bottom.", "At a charge of +1, it has 5 O at 1.68 to 2.11 Å, where Ti had 5 O at 1.76 to 2.01 Å. At a charge of 0, with one unpaired electron and 84% of the atoms' spin on one V, it has 5 O at 1.68 to 2.04 Å, where Ti had 5 O at 1.76 to 2.01 Å. At a charge of −1, with two unpaired electrons and 90% of the atoms' spin on one V, it has 6 O at 1.93 to 2.22 Å, where Ti had 6 O at 1.76 to 2.35 Å. At a charge of −3, with two unpaired electrons and 89% of the atoms' spin on one V and two Ti, it has 6 O at 2.01 to 2.17 Å, where Ti had 6 O at 1.76 to 2.35 Å.", "The defect's own relaxation in DD-RSH-CAM gained 0.26 eV at +1, 0.02 eV at 0, 0.11 eV at −1, 0.44 eV at −2 and 1.46 eV at −3.", "At a charge of −1 the defect can capture a hole from the valence-band top, which frees 2.36 eV. The atoms then move, by 2.0 amu^½ Å in mass-weighted distance, and give 1.46 eV to phonons, so the emission peaks at 0.89 eV. Of that relaxation, 0.36 eV is the correction for the cell's size, mostly for the ions' polarisation beyond it. The motion and its forces are only those within the cell. By the forces that set off that motion, the phonons' mean energy is 75 meV, and so the Huang–Rhys factor is 20. That makes the band 0.78 eV wide at half its height in the cold, and 0.82 eV at 300 K. The two states' parabolas cross 0.14 eV up, which is the classical barrier to capture without light. Any error in DD-RSH-CAM's gap passes into these energies. Stiff modes rule the phonons' mean energy, so the Huang–Rhys factor is a lower bound. This isn't the light of a transition within V's own d or f shells, which wasn't calculated. This hybrid's light, as it's calculated here, wasn't checked against measurement.", "Where V has a partly filled d or f shell, its levels are less sure, since its starting structures and spins come from semilocal functionals, and a hybrid too can misplace such a shell."]}, "run_times": ["HSE06 single point, with a search for lower states, in our DFT code, 2 runs (60 atoms): 195 to 219 s each on 8 vCPUs (AMD EPYC, Intel Xeon).", "HSE06 relaxation, with a search for lower states, in our DFT code, 9 runs (60 atoms): 163 to 3,196 s each on 8 vCPUs (AMD EPYC, Intel Xeon).", "HSE06 band edges of the host in our DFT code (5 atoms): 8 s on 16 vCPUs (AMD EPYC).", "HSE06 relaxation of the host's own cell in our DFT code (5 atoms): 14 s on 8 vCPUs (AMD EPYC).", "HSE06 band edges of the host in our DFT code (5 atoms): 40 s on 8 vCPUs (Intel Xeon).", "DD-RSH-CAM single point, with a search for lower states, in our DFT code, 2 runs (60 atoms): 339 to 1,987 s each on 8 vCPUs (AMD EPYC, Intel Xeon).", "DD-RSH-CAM relaxation, with a search for lower states, in our DFT code, 8 runs (60 atoms): 299 to 11,822 s each on 8 vCPUs (AMD EPYC, Intel Xeon).", "DD-RSH-CAM band edges of the host in our DFT code (5 atoms): 9 s on 16 vCPUs (AMD EPYC).", "DD-RSH-CAM relaxation of the host's own cell in our DFT code (5 atoms): 21 s on 8 vCPUs (AMD EPYC).", "DD-RSH-CAM band edges of the host in our DFT code (5 atoms): 21 s on 8 vCPUs (AMD EPYC).", "HSE06 single point of a reference in our DFT code, 2 runs (1 to 2 atoms): 21 to 37 s each on 8 vCPUs (AMD EPYC).", "r²SCAN single point, with a search for lower states, in our DFT code, 5 runs (60 atoms): 29 to 263 s each on 8 vCPUs (AMD EPYC, Intel Xeon).", "r²SCAN single point of a reference in our DFT code, 2 runs (1 to 2 atoms): 3 to 6 s each on 8 vCPUs (AMD EPYC).", "G₀W₀ of the host in our DFT code (5 atoms): 9 s on 16 vCPUs (AMD EPYC).", "G₀W₀ of a doped supercell in our DFT code (60 atoms): 141 s on 16 vCPUs (Intel Xeon)."]}